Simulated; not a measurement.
{"step": "AlH3(N(CH3)3)* → AlH3* + N(CH3)3*", "covered_by": "Ru*, 24 in the cell, or 22.3 a nm²", "face": "RuAl(100)", "about": "Part of a network of reactions for the thermal atomic layer deposition of RuAl on itself. The slab was cut from the crystal at rev-vdW-DF2's lattice (a = 2.993 Å), and is 8.8 Å thick, with its lowest 57% of atoms held and Al outermost. In rev-vdW-DF2 it had the lowest surface energy of 8 endings of 5 low-index faces that aren't polar, each in its smallest cell, at chemical potentials midway between those of the film's equilibria with its two neighbouring solids. In rev-vdW-DF2's tests of this slab with Cl, CO and an adatom, a finer k-mesh than the energies' moved an energy of adsorption by up to 0.02 eV (0.9%), a wider cell (where the site was the same) by 0.02 eV (0.9%), and more held layers by 0.02 eV (1.2%), where the percentages are of those energies' mean size.", "method": "Plane-wave PAW DFT in our DFT code. rev-vdW-DF2 made the structures and vibrations, from starts that learned potentials proposed, and r²SCAN+rVV10, optB88-vdW and RPBE are single points on those structures. optB88-vdW is close kin to rev-vdW-DF2, so their agreement shows little. RPBE has no dispersion, so it binds large fragments too weakly, to the slab and to each other. A star marks what is adsorbed. Energies are electronic, with no zero-point energy unless they say so. PET-MAD ran with D3 dispersion. The slab is Al48Ru36, with its lowest 48 atoms held, in a cell of 1.07 nm² by 30 Å, with a dipole correction. Its k-mesh is 2×2 shifted for structures and 3×3 for energies, which are extrapolated from a Gaussian smearing of 0.2 eV. Each energy had a search for lower electronic states. rev-vdW-DF2's also tested for a magnet, and the other methods have spin only where it found one. In a bond or a structure the slab's atoms are marked (s) and the layer's (l), and z is from the slab's highest atom under the layer alone. Atoms count as bonded within 1.22 times the sum of their covalent radii plus 0.1 Å, and hollows of different stacking aren't told apart. Wavenumbers are with the slab held still, so by the reduced mass the stretch of a bond to one of its atoms is too low, by up to about half where that atom is much the lighter. The layer is held still too, so the stretch of a heavy atom's bond to one of its light atoms can be several times too low. The layer serves as the surface. Its atoms stay near their places in the lowest arrangement found in which all touch the slab, and none of the slab's moves by over about 1.8 Å. Each energy is taken against that layer alone. Whatever the equation names is added to the whole layer. Whether such a layer would form, or last at a process's temperature, isn't tested here. Each reactant and product is at its lowest found, in a cell of its own with the whole layer.", "the_layer_alone_in_rev-vdW-DF2": {"copies_by_their_bonds": {"Ru to 4 Al and 1 Ru": 12, "Ru to 1 Al": 12}, "contacts_of_bonding_length_between_copies": {"Ru–Ru": 96}}, "search": "The learned potential PET-MAD began 18 scans and 40 guesses with the bonds half made, and refined the lowest. Another search began from a low pose of AlH3(N(CH3)3)* that DFT had relaxed, and DFT also tried pulling that apart. DFT tried only the lowest few paths, and a lower one may exist. Moves between sites are taken to be faster than the step.", "known_errors": ["Against 15 barriers of small molecules on Ru, Rh, Ir and NiAl, derived from measurements (three are those of functionals that match molecular beams, one of them RPBE), the mean absolute error was 0.41 eV (46% of the mean size) in rev-vdW-DF2, 0.50 (55%) in r²SCAN+rVV10, 0.35 (39%) in optB88-vdW and 0.16 (18%) in RPBE. On average rev-vdW-DF2 put the 7 from the gas 0.56 eV (77%) too low, the 5 splittings on the surface 0.29 eV (31%) too low and the 3 recombinations 0.28 eV (22%) too high. In rev-vdW-DF2, 29 differences between them of over 0.2 eV (0.87 on average) were 58% off, and 86% had the right sign. So rev-vdW-DF2 missed our pass mark (0.2 eV and 25%, with differences under 50% off and 85% right in sign). RPBE met it. Trends between faces are barely tested. No measured case had a halogen, a precursor or a large ligand, or was on Mo or a silicide.", "In all 26 whole reactions that were checked against tabulated enthalpies (of metal halides, carbonyls and RuO₄), all four methods put the way from the gaseous precursor to the film too far uphill, by a mean 1.6 to 1.9 eV a molecule (47% to 57% of the mean size). Their spread doesn't show this error, and how it's shared among the steps is unknown.", "That check is of clean faces. Among spectators only two values were checked, water's binding among O on Ru and CO's barrier to burning among O on Rh (with 0.44 of a layer, against the measured 0.5), and the mean absolute error was 0.18 eV (20% of the mean size) in rev-vdW-DF2, 0.33 (37%) in r²SCAN+rVV10, 0.18 (21%) in optB88-vdW and 0.27 (30%) in RPBE. These are too few for a pass.", "A lower arrangement may exist. A fragment that is no step's reactant has seldom had such a start.", "Of 161 random states and tops on covered faces, a search twice as long from another seed found one lower by over 0.1 eV for 29 (18%), by 1.12 eV at most, and only a higher one for 25. It found one for 1 of the 2 that had none.", "In 14 random cases with no spin in the narrower cells, VASP's r²SCAN+rVV10 gave the saddles' heights over their two ends within 0.008 eV of this program's on average (1.0% of their mean size), and 0.04 eV at worst."], "outcome": "The top is a saddle that was converged on DFT's forces, with a negative curvature along its mode. DFT relaxations from its two sides gave the structures before and after it. Those could stop at 0.05 eV/Å, so either may be a shelf and no true minimum.", "top_above_the_reactants_eV": {"covered": {"rev-vdW-DF2": 1.71, "r²SCAN+rVV10": 1.75, "optB88-vdW": 1.65, "RPBE": 1.79, "range": "0.14 eV, 8% of their mean size (0.10 eV without RPBE)"}, "clean": {"rev-vdW-DF2": 0.75, "r²SCAN+rVV10": 0.89, "optB88-vdW": 0.74, "RPBE": 0.61}}, "top_above_the_free_molecule_eV": {"covered": {"rev-vdW-DF2": -3.99, "r²SCAN+rVV10": -4.3, "optB88-vdW": -3.83, "RPBE": -2.69, "range": "1.61 eV, 43% of their mean size (0.47 eV without RPBE)", "signs": "agree"}, "clean": {"rev-vdW-DF2": -1.35, "r²SCAN+rVV10": -1.44, "optB88-vdW": -1.33, "RPBE": -0.67}}, "rise_of_the_top_from_the_clean_face_eV": {"rev-vdW-DF2": -2.63, "r²SCAN+rVV10": -2.85, "optB88-vdW": -2.5, "RPBE": -2.02, "range": "0.83 eV, 33% of their mean size (0.35 eV without RPBE)", "signs": "agree"}, "rates": {"about": "By transition-state theory, at kT/h over the highest in free energy of the top and the two sides, with no tunnelling, diffusion or count of equivalent paths. Where two fragments meet, a constant is per site, and is to be multiplied by both coverages. The adsorbate's atoms vibrate harmonically on a rigid slab, with imaginary modes and those under 50 cm⁻¹ raised to that, which understates the entropy of what is loosely bound. They leave out the layer's own vibrations and the entropy of its arrangements. The products apart have no energy here, so no rise to them is counted.", "°C": [200, 300, 400], "forward": {"rev-vdW-DF2_zero_point_change_to_the_top_eV": -0.08, "rev-vdW-DF2_prefactor_over_the_top_at_300_°C_per_s": "8.3e+12", "log10_rate_constant_per_s": {"rev-vdW-DF2": [-4.4, -1.4, 0.8], "r²SCAN+rVV10": [-4.9, -1.8, 0.4], "optB88-vdW": [-3.9, -0.9, 1.2], "RPBE": [-5.3, -2.1, 0.2], "range": [1.4, 1.2, 1.0], "range_without_RPBE": [1.0, 0.9, 0.8]}}, "from_the_gas": {"about": "Of an ideal gas that is trapped at every collision, and then either leaves or takes this step, on 15 sites a nm².", "collisions_per_site_and_s_at_10_Pa": [8600.0, 7800.0, 7200.0], "log10_chance_per_collision": {"rev-vdW-DF2": [0.0, 0.0, 0.0], "r²SCAN+rVV10": [0.0, 0.0, 0.0], "optB88-vdW": [0.0, 0.0, 0.0], "RPBE": [0.0, 0.0, 0.0], "range": [0.0, 0.0, 0.0], "range_without_RPBE": [0.0, 0.0, 0.0]}}}, "in_rev-vdW-DF2": {"apart": {"AlH3(N(CH3)3)*": "Al to 5 Ru; H to 1 Ru (×2); H to 2 Ru"}, "along_the_path": {"before": {"eV_against_the_top_on_the_structures_mesh": -1.68, "parting_Al1–N6_Å": 2.03, "bonded": "Al to 5 Ru; H to 1 Ru (×2); H to 2 Ru"}, "top": {"eV_against_the_top_on_the_structures_mesh": 0.0, "parting_Al1–N6_Å": 2.66, "bonded": "Al to 4 Ru; H to 2 Ru; H to 1 Ru"}, "after": {"eV_against_the_top_on_the_structures_mesh": -1.01, "parting_Al1–N6_Å": 3.42, "bonded": "Al to 4 Ru; N to 1 Ru; H to 1 Ru (×2)"}}, "at_the_top": {"bonds_to_the_slab_Å": {"Al1–Ru(l)": [2.52, 2.63, 2.84, 2.89], "H16–Ru(l)": [1.84, 1.9], "H17–Ru(l)": [1.64]}, "own_bonds_Å": {"C2–N6": 1.47, "N6–C7": 1.47, "N6–C11": 1.47, "Al1–H15": 1.59, "Al1–H16": 1.96, "Al1–H17": 2.0}, "bader_charge_e": 0.48, "bader_charges_e": {"Al1": 1.93, "C2": 0.3, "N6": -0.98, "C7": 0.23, "C11": 0.3}, "work_function_eV": {"the_layer_alone": 5.1, "with_it": 4.31}, "moment_of_the_cell_μB": {"the_layer_alone": 11.41, "with_it": 0.18}, "wavenumbers_cm-1": "108i 47 62 78 111 141 187 199 254 282 285 296 409 415 429 432 490 586 653 672 746 803 990 1005 1027 1038 1079 1158 1175 1231 1243 1314 1376 1386 1412 1431 1439 1441 1450 1459 1830 1853 2540 2784 2879 2884 2905 2979 2981 3027 3029", "sum_of_the_atoms_moments_without_their_signs_μB": {"about": "Some moments are opposed, so a change in the cell's moment may be one of their order.", "the_layer_alone": 11.9, "with_it": 7.7}, "structure_Å": "Al1 0.00 0.00 4.90; C2 -2.16 1.06 7.11; H3 -2.95 0.63 6.48; H4 -2.62 1.66 7.92; H5 -1.58 0.24 7.56; N6 -1.27 1.88 6.28; C7 -2.05 2.97 5.68; H8 -2.83 2.50 4.99; H9 -1.36 3.67 5.15; H10 -2.61 3.55 6.43; C11 -0.18 2.46 7.09; H12 0.48 3.06 6.44; H13 0.40 1.65 7.54; H14 -0.58 3.11 7.89; H15 0.40 -0.42 6.39; H16 1.25 1.41 4.36; H17 -1.91 -0.60 4.76; Ru(l) -0.01 1.92 3.11; Ru(l) -1.72 -0.52 3.13; Ru(l) 0.73 -2.09 3.12; Ru(l) 2.30 0.35 3.18"}}, "doubts": ["Some of these results are doubtful; see the notes after them."], "notes_on_the_results": {"doubts": ["AlH3(N(CH3)3)* had the program's warning on its electronic state: changed order.", "AlH3(N(CH3)3)* has a pose 0.16 eV lower in rev-vdW-DF2 that counts as broken, though its Al–H distance is only 2.19 Å, so its energy depends on where a bond is taken to end.", "AlH3(N(CH3)3)* is 0.55 eV higher in rev-vdW-DF2 in the lowest pose found with no bond past the usual limit.", "In rev-vdW-DF2 1 of 5 starts of AlH3(N(CH3)3)* didn't stay as they were. The lowest of those became AlH(N(CH3)3)* + 2 H*, 0.16 eV below the given state, which may be short-lived.", "On PET-MAD 77 of 112 starts of AlH3(N(CH3)3)* broke up, so it may split as it lands. Its state is only the lowest that stayed whole.", "The top had the program's warning on its electronic state: changed order.", "The layer itself may not last. In rev-vdW-DF2 a structure of it in which a copy rose out of contact with the slab lay 0.42 eV lower, and was set aside.", "The layer alone has a moment in r²SCAN+rVV10 that differs from rev-vdW-DF2's by over 2 μB, so that energy may include the slab's own magnetism."]}, "run_times": ["a search for a fragment's layers with the learned potential PET-MAD (109 atoms): 1,472 s on 16 vCPUs (AMD EPYC).", "anneals by molecular dynamics, and relaxations with a learned potential, and not DFT (108 atoms): 94 s on one shared H100.", "relaxations with a learned potential, and not DFT (108 atoms): 1 s on one shared H100.", "rev-vdW-DF2 relaxation of a slab in our DFT code, 3 runs (108 atoms): 149 to 585 s each on 16 vCPUs (AMD EPYC).", "rev-vdW-DF2 single point on a slab in our DFT code, with a search for lower electronic states, 3 runs (108 to 125 atoms): 185 to 923 s each on 32 vCPUs (AMD EPYC).", "a search for a fragment's poses with the learned potential PET-MAD (125 atoms): 1,902 s on 16 vCPUs (Intel Xeon).", "a search for a step's saddles with the learned potential PET-MAD, 2 runs (125 atoms): 3,006 to 3,950 s each on 16 vCPUs (AMD EPYC, Intel Xeon).", "rev-vdW-DF2 search for a saddle and its ends in our DFT code, with the learned potential PET-MAD choosing the steps, 3 runs (125 atoms): 1,459 to 26,467 s each on 16 vCPUs (AMD EPYC, Intel Xeon).", "r²SCAN+rVV10 single point on a slab in our DFT code, with a search for lower electronic states, 2 runs (108 to 125 atoms): 306 to 768 s each on 32 vCPUs (AMD EPYC, Intel Xeon).", "optB88-vdW single point on a slab in our DFT code, with a search for lower electronic states, 2 runs (108 to 125 atoms): 135 to 200 s each on 32 vCPUs (AMD EPYC).", "RPBE single point on a slab in our DFT code, with a search for lower electronic states, 2 runs (108 to 125 atoms): 267 to 519 s each on 32 vCPUs (AMD EPYC, Intel Xeon).", "rev-vdW-DF2 single point on a slab in our DFT code, with a search for lower electronic states (108 atoms): 555 s on 16 vCPUs (Intel Xeon).", "rev-vdW-DF2 force constants of an adsorbate by finite differences in our DFT code, 3 runs (125 atoms): 1,047 to 2,756 s each on 16 vCPUs (AMD EPYC, Intel Xeon)."]}